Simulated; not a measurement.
{"formula": "ZnGa2GeN4", "space_group": "I-42m", "property": "shifts of the vibrations at Γ with pressure", "method": {"name": "harmonic modes at Γ, from force constants by perturbation theory in r²SCAN, in cells with 2% less and more volume, with the shape and atoms relaxed", "program": "The DFT code, with our own scripts for the modes and their slopes", "known_error": "In our tests on 14 insulators without moments, half of 62 measured slopes, all under 10 cm⁻¹ per GPa, were met within 0.4, and nine in ten within 1.1."}, "notes": ["A Grüneisen parameter is −d ln ν/d ln V, and a slope is that times the frequency over the bulk modulus, both at zero pressure and 0 K.", "Polar modes are taken at their transverse frequencies.", "In our tests, two codes' Grüneisen parameters differed by up to 0.15 for lines above 170 cm⁻¹, and mostly by up to 0.4 for those from 90 to 150, and none under 90 was compared.", "The remaining notes are on the crystal's structure and ground state.", "The gap in r²SCAN is typically 20 to 30% too narrow, by our tests."], "structure": {"cell": {"a": 4.524, "c": 8.867}, "sites": [["Zn", "2a", 0, 0, 0], ["Ga", "4d", 0, 0.5, 0.25], ["Ge", "2b", 0, 0, 0.5], ["N", "8i", 0.234, 0.234, 0.3748]], "relaxed_in": "r²SCAN", "starting_structure": "a calculated one from the Alexandria database"}, "values": {"highest_mode_slope_cm-1_per_GPa": 4.8, "highest_mode_gruneisen_parameter": 1.27, "least_gruneisen_parameter_of_modes_from_50_cm-1": 0.37, "modes": [{"frequency_cm-1": 181, "symmetry": "E", "allowed_in": "Raman and infrared", "gruneisen_parameter": 0.37, "slope_cm-1_per_GPa": 0.3, "kinetic_energy_and_motion": "Zn 54%, Ga 37%"}, {"frequency_cm-1": 186, "symmetry": "B2", "allowed_in": "Raman and infrared", "gruneisen_parameter": 0.98, "slope_cm-1_per_GPa": 0.9, "kinetic_energy_and_motion": "Zn 72%, Ge 22%"}, {"frequency_cm-1": 206, "symmetry": "B1", "allowed_in": "Raman", "gruneisen_parameter": 0.65, "slope_cm-1_per_GPa": 0.7, "kinetic_energy_and_motion": "Ga 97%"}, {"frequency_cm-1": 243, "symmetry": "E", "allowed_in": "Raman and infrared", "gruneisen_parameter": 0.59, "slope_cm-1_per_GPa": 0.8, "kinetic_energy_and_motion": "Ga 53%, Ge 35%"}, {"frequency_cm-1": 294, "symmetry": "E", "allowed_in": "Raman and infrared", "gruneisen_parameter": 1.18, "slope_cm-1_per_GPa": 1.8, "kinetic_energy_and_motion": "Ga 54%, Ge 26%, Zn 16%"}, {"frequency_cm-1": 353, "symmetry": "B2", "allowed_in": "Raman and infrared", "gruneisen_parameter": 0.91, "slope_cm-1_per_GPa": 1.7, "kinetic_energy_and_motion": "Ga 47%, Ge 46%"}, {"frequency_cm-1": 511, "symmetry": "B2", "allowed_in": "Raman and infrared", "gruneisen_parameter": 1.42, "slope_cm-1_per_GPa": 3.8, "kinetic_energy_and_motion": "N 86%"}, {"frequency_cm-1": 517, "symmetry": "E", "allowed_in": "Raman and infrared", "gruneisen_parameter": 1.5, "slope_cm-1_per_GPa": 4.0, "kinetic_energy_and_motion": "N 88%"}, {"frequency_cm-1": 581, "symmetry": "E", "allowed_in": "Raman and infrared", "gruneisen_parameter": 1.51, "slope_cm-1_per_GPa": 4.6, "kinetic_energy_and_motion": "N 88%; stretches Ga–N"}, {"frequency_cm-1": 593, "symmetry": "A1", "allowed_in": "Raman", "gruneisen_parameter": 1.3, "slope_cm-1_per_GPa": 4.0, "kinetic_energy_and_motion": "N 100%"}, {"frequency_cm-1": 633, "symmetry": "A2", "allowed_in": "neither Raman nor infrared", "gruneisen_parameter": 1.39, "slope_cm-1_per_GPa": 4.6, "kinetic_energy_and_motion": "N 100%; stretches Ga–N"}, {"frequency_cm-1": 678, "symmetry": "B1", "allowed_in": "Raman", "gruneisen_parameter": 1.31, "slope_cm-1_per_GPa": 4.6, "kinetic_energy_and_motion": "N 97%; stretches Ga–N"}, {"frequency_cm-1": 691, "symmetry": "E", "allowed_in": "Raman and infrared", "gruneisen_parameter": 1.38, "slope_cm-1_per_GPa": 4.9, "kinetic_energy_and_motion": "N 93%; stretches Ge–N"}, {"frequency_cm-1": 710, "symmetry": "B2", "allowed_in": "Raman and infrared", "gruneisen_parameter": 1.31, "slope_cm-1_per_GPa": 4.8, "kinetic_energy_and_motion": "N 93%; stretches Ge–N"}, {"frequency_cm-1": 734, "symmetry": "A1", "allowed_in": "Raman", "gruneisen_parameter": 1.27, "slope_cm-1_per_GPa": 4.8, "kinetic_energy_and_motion": "N 100%; stretches Ge–N"}], "bulk_modulus_GPa": 193, "percent_change_of_axes_for_1_percent_of_volume": {"a": 0.34, "c": 0.32}}, "ground_state": {"method": "r²SCAN", "program": "dft", "energy_above_hull_meV_per_atom": 6, "magnetic_order": "none"}, "notes_on_the_results": {"notes": ["A separate calculation of its harmonic spectrum, by frozen waves, found no imaginary mode at its own wavevectors."]}, "run_times": {"this_property": ["r²SCAN relaxation in a fixed cell, 5 runs (8 atoms, 432 k-points): from 10 s (1 step) to 18 s (3 steps) on 4 vCPUs (AMD EPYC), summing to 66 s.", "r²SCAN DFPT Γ-point phonons with their ground state, 3 runs (8 atoms, 147 k-points): 11 to 13 s each on 16 vCPUs (AMD EPYC), summing to 36 s.", "Together these used 14 vCPU-minutes."]}}